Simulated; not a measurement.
{"formula": "SrCuTe2Se4", "space_group": "I-42m", "property": "optical response and colour of a metal", "method": {"name": "r²SCAN+rVV10", "program": "dft", "known_error": "In our tests on 21 metals, its reflectance near 633 nm missed the measured one by 4 percentage points in the median, but by 19 to 28 in copper, TiN and AuAl₂, and in an earlier test by 38 in VN."}, "notes": ["The spectrum is that of independent particles, without local fields or spin–orbit coupling. The free electrons' damping isn't calculated, but taken as 0.1 eV. The transitions between bands are smeared by 0.1 eV, and their lifetimes, which would smooth peaks and dips, are left out.", "A reflectance is a flat surface's at normal incidence, and the colour is that of its mirror reflection in daylight. They and ε are means over polarisations. The film is free-standing and has that mean ε, and the sunlight is AM1.5G. The sphere is far smaller than the wavelength, and a value for a range is a mean over photon energy.", "The lowest plasmon is taken as the first energy at which ε₁ rises through zero with an ε₂ under 2, or under 5 if that zero is sharp. The strongest peak of energy loss can lie far higher. Over 8 eV ε₁ often grazes zero, so the plasmon can be many eV wide, and another zero could have counted. Its energy hasn't been tested against measurement."], "structure": {"cell": {"a": 7.414, "c": 7.58}, "sites": [["Sr", "2a", 0, 0, 0], ["Cu", "2b", 0, 0, 0.5], ["Te", "4d", 0, 0.5, 0.25], ["Se", "8i", 0.1974, 0.1974, 0.3368]], "relaxed_in": "r²SCAN+rVV10", "starting_structure": "a calculated one from the Alexandria database"}, "values": {"unscreened_plasma_energy_of_free_electrons_eV": 3.66, "least_unscreened_plasma_energy_over_polarisations_eV": 2.22, "polarisation_of_plasmon_and_onset": "across c", "lowest_plasmon_eV": 15.89, "interband_onset_eV": null, "reflectance_percent": {"450 nm": 33, "550 nm": 37, "633 nm": 41, "650 nm": 43}, "permittivity_at_633_nm": {"ε1": -1.7, "ε2": 7.1}, "interband_ε2": {"0.5 eV": 47, "0.75 eV": 56, "1 eV": 26, "1.25 eV": 15, "1.5 eV": 9.5, "2 eV": 7.0, "3 eV": 5.1, "5 eV": 7.5}, "plasmonic_quality_−ε1/ε2_at_633_nm": 0.23, "colour_CIELAB": {"L*": 68, "a*": 1, "b*": 5, "C*": 5}, "sunlight_absorbed_by_an_opaque_piece_percent": 51, "daylight_through_a_10_nm_film_percent": 49, "width_of_hyperbolic_range_eV": 0.0, "absorption_of_a_small_sphere_in_water_um2_per_um3": {"400 to 700 nm": 22, "700 to 1350 nm": 7.6}, "mean_interband_ε2_from_800_to_2500_nm": 32}, "ground_state": {"method": "r²SCAN+rVV10", "program": "dft", "energy_above_hull_meV_per_atom": 88, "magnetic_order": "none"}, "notes_on_the_results": {"notes": ["The free electrons' plasma energy is 3.66 eV (4.2 across c and 2.2 along c). The plasmon is given for light polarised across c, where the crystal conducts best. That polarisation's ε₁ first rises through zero at 2.98 eV, but with an ε₂ of 6.6 that is too damped to count as a plasmon. The lowest zero that is sharp, or has little loss, is the plasmon at 15.89 eV.", "Up to 8 eV, the mean ε₂ of the transitions between bands has local peaks of 63 at 0.6 eV and 8.4 at 3.5 eV. For light polarised across c, the ε₂ of the transitions between bands is already over 1 at 0.3 eV, the lowest energy that is looked at, so no onset is given. A clear window, in which it stays under 1 just above the plasmon, is looked for only where the plasmon lies under 5 eV.", "At 633 nm, by axis, ε is −4.3 + 9.2i across c and 3.7 + 3.1i along c. Depending on the polarisation, it reflects 53% across c and 17% along c, a contrast of 36 points.", "Between 0.5 and 5 eV, a small sphere of it in water absorbs with its most prominent peak at 2.92 eV, where its cross-section for each volume is 29 μm² per μm³ and ε is −0.55 + 6.8i for the polarisation that absorbs most. By 5 eV that cross-section has risen further, to 48. The sphere's plasmon needs ε₁ near −3.5 and a small ε₂.", "From 4.76 eV to 8 eV, the highest that is looked at, ε₁ is negative for one polarisation and positive for another, and that is the widest of several such stretches. But to count as hyperbolic it has to be larger in size than ε₂ in both, and no such range is 0.05 eV wide. Within that stretch it comes nearest at 5.60 eV, where ε is −2.0 + 5.7i across c and 4.4 + 4.2i along c."]}, "run_times": {"this_property": ["r²SCAN+rVV10 single point with independent-particle optics (8 atoms, 7×7×7 k-mesh, 127 bands, k·p interpolation between the k-points): 1.8 min on 4 vCPUs (AMD EPYC)."]}}